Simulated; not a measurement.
{"formula": "ZrO", "space_group": "P-62m", "property": "Bader charges", "method": {"name": "r²SCAN, with Bader's analysis of the density", "program": "our DFT code", "known_error": "In our tests on over 100 crystals, our DFT code's and VASP's mean charges of an element differed by 0.01 e in the median, and by about 0.3 e at most, in perchlorates, where our DFT code's match a calculation with all the electrons."}, "notes": ["A Bader charge is not an oxidation state: in a salt it's usually smaller, and in an alloy it also counts how the atoms share the space.", "Our own script averages the atoms' charges, and gives any maximum of the density on a bond between two like atoms of a non-metal or metalloid to those atoms.", "Electrons between the atoms, as in an electride, count as an atom's unless the density has a maximum there."], "caution": "The crystal's structure or ground state is in some doubt; see the notes after the results.", "values": {"mean_charges_e": {"Zr": 1.43, "O": -1.43}, "mean_basin_volumes_Å3": {"Zr": 15.2, "O": 10.5}}, "structure": {"cell": {"a": 5.285, "c": 3.192}, "sites": [["Zr", "1a", 0, 0, 0], ["Zr", "2d", "1/3", "2/3", 0.5], ["O", "3f", 0.4057, 0, 0]], "relaxed_in": "r²SCAN", "starting_structure": "a calculated one from the Materials Cloud three-dimensional crystals database, as copied in the data set Massive Atomic Diversity"}, "ground_state": {"method": "r²SCAN", "program": "our DFT code", "energy_above_hull_meV_per_atom": 0, "magnetic_order": "none"}, "notes_on_the_results": {"notes": ["The remaining notes are on the crystal's structure and ground state.", "The ground state's bands, in r²SCAN, touch or overlap only slightly, and that functional can close a real gap."]}, "run_times": {"this_property": ["Our DFT code, r²SCAN single point with Bader charges (6 atoms, 1,600 k-points): 14 s on 4 vCPUs (AMD EPYC)."]}}